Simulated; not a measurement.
{"material": "SrSnO₃/SrZrO₃ on SrZrO₃(001)", "family": "junctions of perovskite oxides", "design": {"substrate": "SrZrO3", "face": "001", "first": "SrSnO3", "second": "SrZrO3"}, "junction": "SrSnO₃/SrZrO₃ on SrZrO₃(001)", "structure": "perovskite", "substrate": "SrZrO₃", "face": "(001)", "method": {"program": "dft", "version": "0.2.0 for most permittivities and relaxations of superlattices", "settings": "PAW at 520 eV. Each layer is relaxed in r²SCAN as a strained bulk crystal. Its band edges are those of a dielectric-dependent hybrid, which is PBE0 with its share of exact exchange set once to the inverse of the layer's electronic permittivity in r²SCAN. r²SCAN adds the shifts from a finer k-mesh and from spin–orbit coupling. The potentials at the atoms of an r²SCAN superlattice line up the two layers, whose middles are held while the interfaces relax, and the barriers are the mean of its two interfaces'."}, "check_against_measurements": {"summary": "The barrier for holes was compared with five measured junctions (Schafranek et al., 2011; Treske et al., 2015; Baniecki et al., 2017; Kim et al., 2019; Hoffmann et al., 2026), which are too few for a verdict. Two of the five are photoemission values that their authors think 0.3 and 0.4 eV too small, and two more junctions were left out since laboratories disagree. Its mean error was 0.58 eV in a value, more than the measured values' mean size of 0.34 eV, and 0.43 eV in a change between two junctions, which beats predicting no change (0.73 eV) only through one of the five. Two barriers calculated as 1.1 eV were measured as 0.16 and 0.30 eV, and one calculated as −0.54 eV as 0.15 eV. HSE06, which hadn't been chosen beforehand, did better on the same five, with 0.37 eV in a value and 0.16 eV in a change. The barrier for electrons did worse than predicting no change, with a mean error of 1.2 eV on six junctions, whose values were derived from valence offsets and gaps, or from tunnelling fits that their authors call underestimates (Kim et al., 2017 and 2019; Cho et al., 2021). Alloys and the gaps are unchecked.", "properties": {"barrier for holes": {"bar": "missed, with too few cases, an error in a change of 0.43 eV, against a bar of 0.35 and 0.73 for predicting no change, and an error in a value of 0.58 eV, against a bar of 0.17", "least_change_taken_as_resolved": "0.75 eV"}}, "failed": {"barrier for electrons": "an error in a change of 0.83 eV, against a bar of 0.13 and 0.27 for predicting no change"}}, "warnings": "An alloy is one small ordered cell, the interfaces are undoped, and the atoms don't vibrate. Whether a layer could be grown, or would relax its strain, separate or take another structure, is untested. Each bulk layer keeps a centre of inversion, so a ferroelectric is calculated unpolarised. The superlattice's free planes can polarise. In five junctions with a titanate, barring their moves in the plane changed the r²SCAN line-up by up to 0.05 eV. Relaxed in the DFT code's r²SCAN, eleven alloys' lattice constants lay from 0.1% below to 0.8% above the interpolated ones, so an alloy's strains can be out by that much. Two B cations in equal amounts are in rock-salt order, whose gap may be far from a random alloy's. The layers share an AO plane at one interface and a BO₂ plane at the other, and the barriers are the mean of the two. Those planes leave no charge even where the cations' valences differ, so any electron gas is left out.", "definitions": "The barrier for electrons is the second layer's conduction edge less the first's, and that for holes is the first's valence edge less the second's. Of the four methods, the last is the result, and the only one that the check against measurements speaks of. The substrate only sets the lattice in the plane. Strain is positive under tension, against a lattice that in an alloy is interpolated linearly between calculated ones.", "barriers_from_the_first_layer_into_the_second_eV": {"r²SCAN": {"electrons": 1.776, "holes": 0.084}, "HSE06": {"electrons": 1.982, "holes": 0.004}, "dielectric-dependent hybrid": {"electrons": 1.982, "holes": -0.068}, "that hybrid with spin–orbit coupling": {"electrons": 1.972, "holes": -0.069}}, "calculated_alignment": "between straddling and staggered, as one barrier is under 0.1 eV", "layers": [{"material": "SrSnO₃", "is_an_ordered_model_of_an_alloy": false, "strains_along_the_cell_vectors_in_the_plane_percent": [1.56, 1.56], "principal_strains_in_the_plane_percent": [1.56, 1.56], "strain_along_the_growth_percent": -1.18, "mean_bonds_A": {"Sn–O": 2.073}, "mean_B_O_B_angles_degrees": {"in the plane": 159.6, "across the plane": 155.9}, "electronic_permittivity_r2scan": 4.04, "share_of_exact_exchange": 0.248, "orbitals_of_the_edges_r2scan": {"valence": {"O 2p": 0.992, "Sr 4p": 0.005}, "conduction": {"O 2s": 0.227, "O 2p": 0.225, "Sn 5s": 0.45, "Sr 4s": 0.007, "Sr 5s": 0.091}}, "gap_eV": {"r²SCAN": 2.423, "HSE06": 3.317, "dielectric-dependent hybrid": 4.018, "that hybrid with spin–orbit coupling": 4.023}, "structure_before_relaxing_A": {"symbols": ["O", "O", "O", "O", "O", "O", "O", "O", "O", "O", "O", "O", "Sn", "Sn", "Sn", "Sn", "Sr", "Sr", "Sr", "Sr"], "cell": [[5.812, 0.0, 0.0], [0.0, 5.812, 0.0], [0.0, 0.0, 8.019404]], "positions": [[1.3077, 1.5983, -0.200474], [4.2137, 1.3077, 0.200474], [1.5983, 4.5043, -0.200474], [4.5043, 4.2137, 0.200474], [0.290616, 0.0, 2.004851], [2.615384, 2.906, 2.004851], [1.3077, 1.5983, 4.210176], [4.2137, 1.3077, 3.809228], [1.5983, 4.5043, 4.210176], [4.5043, 4.2137, 3.809228], [-0.290616, 0.0, 6.014553], [3.196616, 2.906, 6.014553], [0.0, 0.0, 0.0], [2.906, 2.906, 0.0], [0.0, 0.0, 4.009702], [2.906, 2.906, 4.009702], [2.906, 0.0, 2.004851], [0.0, 2.906, 2.004851], [2.906, 0.0, 6.014553], [0.0, 2.906, 6.014553]]}, "structure_after_relaxing_A": {"symbols": ["O", "O", "O", "O", "O", "O", "O", "O", "O", "O", "O", "O", "Sn", "Sn", "Sn", "Sn", "Sr", "Sr", "Sr", "Sr"], "cell": [[5.812, 0.0, 0.0], [0.0, 5.812, 0.0], [0.0, 0.0, 7.99809]], "positions": [[1.29488, 1.608841, 7.702112], [4.20088, 1.297159, 0.295978], [1.61112, 4.514841, 7.702112], [4.51712, 4.203159, 0.295978], [0.417482, 0.08828, 1.999523], [2.488518, 2.99428, 1.999523], [1.29488, 1.608841, 4.295023], [4.20088, 1.297159, 3.703067], [1.61112, 4.514841, 4.295023], [4.51712, 4.203159, 3.703067], [5.394518, -0.08828, 5.998568], [3.323482, 2.81772, 5.998568], [-0.0, 0.0, 0.0], [2.906, 2.906, 0.0], [0.0, 0.0, 3.999045], [2.906, 2.906, 3.999045], [2.937831, -0.149068, 1.999523], [-0.031831, 2.756932, 1.999523], [2.874169, 0.149068, 5.998568], [0.031831, 3.055068, 5.998568]]}}, {"material": "SrZrO₃", "is_an_ordered_model_of_an_alloy": false, "strains_along_the_cell_vectors_in_the_plane_percent": [0.0, 0.0], "principal_strains_in_the_plane_percent": [0.0, 0.0], "strain_along_the_growth_percent": -0.1, "mean_bonds_A": {"Zr–O": 2.1}, "mean_B_O_B_angles_degrees": {"in the plane": 156.2, "across the plane": 155.5}, "electronic_permittivity_r2scan": 4.25, "share_of_exact_exchange": 0.236, "orbitals_of_the_edges_r2scan": {"valence": {"O 2p": 0.979, "Sr 5s": 0.009}, "conduction": {"O 2p": 0.024, "Zr 4d": 0.976}}, "gap_eV": {"r²SCAN": 4.283, "HSE06": 5.302, "dielectric-dependent hybrid": 5.932, "that hybrid with spin–orbit coupling": 5.925}, "structure_before_relaxing_A": {"symbols": ["O", "O", "O", "O", "O", "O", "O", "O", "O", "O", "O", "O", "Zr", "Zr", "Zr", "Zr", "Sr", "Sr", "Sr", "Sr"], "cell": [[5.812, 0.0, 0.0], [0.0, 5.812, 0.0], [0.0, 0.0, 8.22]], "positions": [[1.3077, 1.5983, -0.205485], [4.2137, 1.3077, 0.205485], [1.5983, 4.5043, -0.205485], [4.5043, 4.2137, 0.205485], [0.290621, 0.0, 2.055], [2.615379, 2.906, 2.055], [1.3077, 1.5983, 4.315485], [4.2137, 1.3077, 3.904515], [1.5983, 4.5043, 4.315485], [4.5043, 4.2137, 3.904515], [-0.290621, 0.0, 6.165], [3.196621, 2.906, 6.165], [0.0, 0.0, 0.0], [2.906, 2.906, 0.0], [0.0, 0.0, 4.11], [2.906, 2.906, 4.11], [2.906, 0.0, 2.055], [0.0, 2.906, 2.055], [2.906, 0.0, 6.165], [0.0, 2.906, 6.165]]}, "structure_after_relaxing_A": {"symbols": ["O", "O", "O", "O", "O", "O", "O", "O", "O", "O", "O", "O", "Zr", "Zr", "Zr", "Zr", "Sr", "Sr", "Sr", "Sr"], "cell": [[5.812, 0.0, 0.0], [0.0, 5.812, 0.0], [0.0, 0.0, 8.211578]], "positions": [[1.249176, 1.657868, 7.889033], [4.155176, 1.248132, 0.322545], [1.656824, 4.563868, 7.889033], [4.562824, 4.154132, 0.322545], [0.433001, 0.10454, 2.052894], [2.472999, 3.01054, 2.052894], [1.249176, 1.657868, 4.428333], [4.155176, 1.248132, 3.783244], [1.656824, 4.563868, 4.428333], [4.562824, 4.154132, 3.783244], [5.378999, -0.10454, 6.158683], [3.339001, 2.80146, 6.158683], [0.0, 0.0, 0.0], [2.906, 2.906, 0.0], [0.0, 0.0, 4.105789], [2.906, 2.906, 4.105789], [2.941757, -0.168638, 2.052894], [-0.035757, 2.737362, 2.052894], [2.870243, 0.168638, 6.158683], [0.035757, 3.074638, 6.158683]]}}], "superlattice": {"thicknesses_A": {"SrSnO₃": 22.0, "SrZrO₃": 26.7}, "atoms_held": [1, 3, 6, 8, 11, 14, 17, 20, 23, 26, 29, 31, 34, 36, 39, 42, 45, 48, 51, 53, 56, 59, 63, 66, 70, 73, 76, 79, 82, 85, 89, 92, 95, 98, 102, 105, 108, 111, 115, 118], "structure_before_relaxing_A": {"symbols": ["O", "O", "O", "O", "O", "O", "O", "O", "O", "O", "O", "O", "O", "O", "O", "O", "O", "O", "O", "O", "O", "O", "O", "O", "O", "O", "O", "O", "O", "O", "O", "O", "O", "Sn", "Sn", "Sn", "Sn", "Sn", "Sn", "Sn", "Sn", "Sn", "Sn", "Sn", "Sr", "Sr", "Sr", "Sr", "Sr", "Sr", "Sr", "Sr", "Sr", "Sr", "Sr", "O", "O", "O", "O", "O", "O", "O", "O", "O", "O", "O", "O", "O", "O", "O", "O", "O", "O", "O", "O", "O", "O", "O", "O", "O", "O", "O", "O", "O", "O", "O", "O", "O", "O", "O", "O", "O", "O", "O", "Zr", "Zr", "Zr", "Zr", "Zr", "Zr", "Zr", "Zr", "Zr", "Zr", "Zr", "Zr", "Zr", "Sr", "Sr", "Sr", "Sr", "Sr", "Sr", "Sr", "Sr", "Sr", "Sr", "Sr", "Sr", "Sr"], "cell": [[5.812, 0.0, 0.0], [0.0, 5.812, 0.0], [0.0, 0.0, 48.682376]], "positions": [[1.29488, 1.608841, 48.386398], [1.29488, 1.608841, 7.702112], [1.29488, 1.608841, 15.700202], [4.20088, 1.297159, 8.294068], [4.20088, 1.297159, 16.292158], [1.61112, 4.514841, 48.386398], [1.61112, 4.514841, 7.702112], [1.61112, 4.514841, 15.700202], [4.51712, 4.203159, 8.294068], [4.51712, 4.203159, 16.292158], [0.417482, 0.08828, 1.999523], [0.417482, 0.08828, 9.997613], [0.417482, 0.08828, 17.995703], [2.488518, 2.99428, 1.999523], [2.488518, 2.99428, 9.997613], [2.488518, 2.99428, 17.995703], [1.29488, 1.608841, 4.295023], [1.29488, 1.608841, 12.293113], [1.29488, 1.608841, 20.291203], [4.20088, 1.297159, 3.703067], [4.20088, 1.297159, 11.701157], [4.20088, 1.297159, 19.699247], [1.61112, 4.514841, 4.295023], [1.61112, 4.514841, 12.293113], [1.61112, 4.514841, 20.291203], [4.51712, 4.203159, 3.703067], [4.51712, 4.203159, 11.701157], [4.51712, 4.203159, 19.699247], [5.394518, 5.72372, 5.998568], [5.394518, 5.72372, 13.996658], [3.323482, 2.81772, 5.998568], [3.323482, 2.81772, 13.996658], [3.323482, 2.81772, 21.994748], [0.0, 0.0, -0.0], [0.0, 0.0, 7.99809], [0.0, 0.0, 15.99618], [2.906, 2.906, 7.99809], [2.906, 2.906, 15.99618], [0.0, 0.0, 3.999045], [0.0, 0.0, 11.997135], [0.0, 0.0, 19.995225], [2.906, 2.906, 3.999045], [2.906, 2.906, 11.997135], [2.906, 2.906, 19.995225], [2.937831, 5.662932, 1.999523], [2.937831, 5.662932, 9.997613], [2.937831, 5.662932, 17.995703], [5.780169, 2.756932, 1.999523], [5.780169, 2.756932, 9.997613], [5.780169, 2.756932, 17.995703], [2.874169, 0.149068, 5.998568], [2.874169, 0.149068, 13.996658], [0.031831, 3.055068, 5.998568], [0.031831, 3.055068, 13.996658], [0.031831, 3.055068, 21.994748], [1.249176, 1.657868, 23.725097], [1.249176, 1.657868, 31.936675], [1.249176, 1.657868, 40.148253], [4.155176, 1.248132, 24.370187], [4.155176, 1.248132, 32.581765], [4.155176, 1.248132, 40.793343], [4.155176, 1.248132, 0.322545], [1.656824, 4.563868, 23.725097], [1.656824, 4.563868, 31.936675], [1.656824, 4.563868, 40.148253], [4.562824, 4.154132, 24.370187], [4.562824, 4.154132, 32.581765], [4.562824, 4.154132, 40.793343], [4.562824, 4.154132, 0.322545], [0.433001, 0.10454, 26.100536], [0.433001, 0.10454, 34.312114], [0.433001, 0.10454, 42.523692], [2.472999, 3.01054, 26.100536], [2.472999, 3.01054, 34.312114], [2.472999, 3.01054, 42.523692], [1.249176, 1.657868, 28.475975], [1.249176, 1.657868, 36.687553], [1.249176, 1.657868, 44.899131], [4.155176, 1.248132, 27.830886], [4.155176, 1.248132, 36.042464], [4.155176, 1.248132, 44.254042], [1.656824, 4.563868, 28.475975], [1.656824, 4.563868, 36.687553], [1.656824, 4.563868, 44.899131], [4.562824, 4.154132, 27.830886], [4.562824, 4.154132, 36.042464], [4.562824, 4.154132, 44.254042], [5.378999, 5.70746, 21.994747], [5.378999, 5.70746, 30.206325], [5.378999, 5.70746, 38.417903], [5.378999, 5.70746, 46.629481], [3.339001, 2.80146, 30.206325], [3.339001, 2.80146, 38.417903], [3.339001, 2.80146, 46.629481], [0.0, 0.0, 24.047642], [0.0, 0.0, 32.25922], [0.0, 0.0, 40.470798], [2.906, 2.906, 24.047642], [2.906, 2.906, 32.25922], [2.906, 2.906, 40.470798], [2.906, 2.906, 0.0], [0.0, 0.0, 28.153431], [0.0, 0.0, 36.365009], [0.0, 0.0, 44.576587], [2.906, 2.906, 28.153431], [2.906, 2.906, 36.365009], [2.906, 2.906, 44.576587], [2.941757, 5.643362, 26.100536], [2.941757, 5.643362, 34.312114], [2.941757, 5.643362, 42.523692], [5.776243, 2.737362, 26.100536], [5.776243, 2.737362, 34.312114], [5.776243, 2.737362, 42.523692], [2.870243, 0.168638, 21.994747], [2.870243, 0.168638, 30.206325], [2.870243, 0.168638, 38.417903], [2.870243, 0.168638, 46.629481], [0.035757, 3.074638, 30.206325], [0.035757, 3.074638, 38.417903], [0.035757, 3.074638, 46.629481]]}, "structure_after_relaxing_A": {"symbols": ["O", "O", "O", "O", "O", "O", "O", "O", "O", "O", "O", "O", "O", "O", "O", "O", "O", "O", "O", "O", "O", "O", "O", "O", "O", "O", "O", "O", "O", "O", "O", "O", "O", "Sn", "Sn", "Sn", "Sn", "Sn", "Sn", "Sn", "Sn", "Sn", "Sn", "Sn", "Sr", "Sr", "Sr", "Sr", "Sr", "Sr", "Sr", "Sr", "Sr", "Sr", "Sr", "O", "O", "O", "O", "O", "O", "O", "O", "O", "O", "O", "O", "O", "O", "O", "O", "O", "O", "O", "O", "O", "O", "O", "O", "O", "O", "O", "O", "O", "O", "O", "O", "O", "O", "O", "O", "O", "O", "O", "Zr", "Zr", "Zr", "Zr", "Zr", "Zr", "Zr", "Zr", "Zr", "Zr", "Zr", "Zr", "Zr", "Sr", "Sr", "Sr", "Sr", "Sr", "Sr", "Sr", "Sr", "Sr", "Sr", "Sr", "Sr", "Sr"], "cell": [[5.812, 0.0, 0.0], [0.0, 5.812, 0.0], [0.0, 0.0, 48.682376]], "positions": [[1.283076, 1.591389, 48.360285], [1.29488, 1.608841, 7.702112], [1.29409, 1.607751, 15.699867], [4.20088, 1.297159, 8.294068], [4.199583, 1.294095, 16.291432], [1.597866, 4.51447, 48.358767], [1.61112, 4.514841, 7.702112], [1.611584, 4.513766, 15.699634], [4.51712, 4.203159, 8.294068], [4.51796, 4.200126, 16.291562], [0.426452, 0.082534, 1.992053], [0.417482, 0.08828, 9.997613], [0.41969, 0.086532, 17.996192], [2.515217, 2.976767, 2.014643], [2.488518, 2.99428, 9.997613], [2.48536, 2.992313, 17.996136], [1.295156, 1.608129, 4.2993], [1.29488, 1.608841, 12.293113], [1.29638, 1.601335, 20.299843], [4.208108, 1.300317, 3.701948], [4.20088, 1.297159, 11.701157], [4.197716, 1.288754, 19.69314], [1.613323, 4.518947, 4.299785], [1.61112, 4.514841, 12.293113], [1.607888, 4.5072, 20.299614], [4.518626, 4.205267, 3.696871], [4.51712, 4.203159, 11.701157], [4.518682, 4.19501, 19.692747], [5.393572, 5.720939, 5.997744], [5.394518, 5.72372, 13.996658], [3.326462, 2.817858, 6.000407], [3.323482, 2.81772, 13.996658], [3.306206, 2.819029, 21.994456], [-0.006503, -0.006969, -0.029632], [0.0, 0.0, 7.99809], [0.000227, -0.001955, 15.996531], [2.906, 2.906, 7.99809], [2.905396, 2.904086, 15.996512], [0.005618, -0.000252, 3.995215], [0.0, 0.0, 11.997135], [-0.005851, -0.005254, 19.994995], [2.904996, 2.907805, 4.006774], [2.906, 2.906, 11.997135], [2.910733, 2.90065, 19.994965], [2.946102, 5.670965, 2.01507], [2.937831, 5.662932, 9.997613], [2.937509, 5.658568, 17.992477], [5.787315, 2.754288, 2.008747], [5.780169, 2.756932, 9.997613], [5.779804, 2.752398, 17.992677], [2.875651, 0.148621, 6.002187], [2.874169, 0.149068, 13.996658], [0.0329, 3.055397, 5.999823], [0.031831, 3.055068, 13.996658], [0.032103, 3.058047, 21.978117], [1.236138, 1.671672, 23.750751], [1.249176, 1.657868, 31.936675], [1.248474, 1.655762, 40.148727], [4.149365, 1.245566, 24.356092], [4.155176, 1.248132, 32.581765], [4.154233, 1.245238, 40.79231], [4.204386, 1.268871, 0.267109], [1.667496, 4.577491, 23.75057], [1.656824, 4.563868, 31.936675], [1.656921, 4.562975, 40.148045], [4.566289, 4.151914, 24.356213], [4.562824, 4.154132, 32.581765], [4.563638, 4.151079, 40.792414], [4.5348, 4.192147, 0.261651], [0.42487, 0.103169, 26.099464], [0.433001, 0.10454, 34.312114], [0.427977, 0.100003, 42.527858], [2.479601, 3.009155, 26.09964], [2.472999, 3.01054, 34.312114], [2.473751, 3.00685, 42.519444], [1.248759, 1.657327, 28.473602], [1.249176, 1.657868, 36.687553], [1.24065, 1.659784, 44.889667], [4.153495, 1.246721, 27.831775], [4.155176, 1.248132, 36.042464], [4.14924, 1.238255, 44.259961], [1.656106, 4.563314, 28.474093], [1.656824, 4.563868, 36.687553], [1.661221, 4.564193, 44.888885], [4.56338, 4.152727, 27.831783], [4.562824, 4.154132, 36.042464], [4.564342, 4.146981, 44.264708], [5.409182, 5.724198, 21.994291], [5.37892, 5.707376, 30.206159], [5.378999, 5.70746, 38.417903], [5.395036, 5.71468, 46.635861], [3.338473, 2.801217, 30.206098], [3.339001, 2.80146, 38.417903], [3.319268, 2.80287, 46.618734], [0.00575, -0.000621, 24.051303], [0.0, 0.0, 32.25922], [-0.000635, -0.002143, 40.471471], [2.898805, 2.90525, 24.05144], [2.906, 2.906, 32.25922], [2.906184, 2.903885, 40.469071], [2.910485, 2.900767, -0.027976], [-0.002017, -0.000119, 28.153873], [0.0, 0.0, 36.365009], [0.001, -0.005496, 44.580277], [2.906926, 2.905978, 28.153872], [2.906, 2.906, 36.365009], [2.899702, 2.898945, 44.569772], [2.939432, 5.644717, 26.093658], [2.941757, 5.643362, 34.312114], [2.93964, 5.639567, 42.525413], [5.777084, 2.738352, 26.093712], [5.776243, 2.737362, 34.312114], [5.775414, 2.733733, 42.527086], [2.87356, 0.15091, 21.977977], [2.869724, 0.168247, 30.204896], [2.870243, 0.168638, 38.417903], [2.867669, 0.148268, 46.640586], [0.035699, 3.074192, 30.205059], [0.035757, 3.074638, 38.417903], [0.0254, 3.058224, 46.644216]]}}, "run_times": ["r²SCAN relaxation of a strained layer in the DFT code, 4 runs (20 atoms): 29 to 74 s each on 16 vCPUs (AMD EPYC).", "r²SCAN bands and permittivity of a strained layer in the DFT code, 2 runs (20 atoms): 98 to 128 s each on 16 vCPUs (Intel Xeon).", "r²SCAN, HSE06, dielectric-dependent hybrid and spin–orbit levels of a strained layer in the DFT code, 2 runs (20 atoms): 128 to 235 s each on 16 vCPUs (AMD EPYC, Intel Xeon).", "r²SCAN relaxation of the superlattice (120 atoms): 171 s on 16 vCPUs (AMD EPYC)."]}